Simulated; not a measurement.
{"formula": "DyCu3Fe4O12", "space_group": "Im-3", "property": "electric field gradients and quadrupole couplings", "method": {"name": "r²SCAN+U (U = 3 eV on Cu and 2.5 eV on Fe)", "program": "our DFT code", "known_error": "In our tests on 74 crystals, none a known magnet or with a U, 83 quadrupole couplings lay typically 10% from the measured ones, but small ones can be far off, and in four salts with nearly degenerate d orbitals Fe's Mössbauer splittings were mostly 1.6 to 3 times too large."}, "notes": ["The gradients are for atoms at rest. Vzz is the tensor's principal value of largest size. A coupling is the size of eQVzz/h, for the isotope's tabulated quadrupole moment Q (Stone, IAEA, INDC(NDS)-0833, 2021).", "The gradients are those of the magnetic state, whose order, uneven filling of the orbitals or slight distortion can give a site a gradient or an asymmetry that the structure's symmetry forbids. Where it makes a site's atoms differ, the largest is given. An NQR line leaves out the hyperfine field of that order, which would split it.", "Any hyperfine field from the 4f moments of Dy is left out.", "The remaining notes are on the crystal's structure and ground state.", "The measured crystal that matches it was made under high pressure, and may be only metastable at normal pressure.", "Dy is calculated as trivalent, with its 4f electrons held in the core, so their moment and levels are left out. Its PAW file is pslibrary's, regenerated with an added f projector that was set by agreement with VASP.", "In our tests on oxides, the gap in r²SCAN with a U missed measured ones by 0.5 eV on average, and was about as often too wide as too narrow.", "r²SCAN+U can choose the wrong magnetic order, or give one to a crystal that really has none."], "caution": "Some of these results are doubtful; see the notes after them.", "values": {"sites": {"Dy": {"Vzz_1e21_V_per_m2": 0.0}, "Cu": {"Vzz_1e21_V_per_m2": -12.9, "asymmetry": 0.32, "Vzz_axis": "along ⟨100⟩", "isotope": "63Cu", "quadrupole_coupling_size_MHz": 68.5, "highest_NQR_line_MHz": 34.8}, "Fe": {"Vzz_1e21_V_per_m2": -1.02, "asymmetry": 0.0}, "O": {"Vzz_1e21_V_per_m2": 8.3, "asymmetry": 0.95, "isotope": "17O", "quadrupole_coupling_size_MHz": 5.14, "highest_NQR_line_MHz": 1.37}}}, "structure": {"cell": {"a": 7.364}, "sites": [["Dy", "2a", 0, 0, 0], ["Cu", "6b", 0, 0.5, 0.5], ["Fe", "8c", 0.25, 0.25, 0.25], ["O", "24g", 0, 0.1651, 0.3073]], "relaxed_in": "r²SCAN+U (U = 3 eV on Cu and 2.5 eV on Fe)", "starting_structure": "a measured one from the Crystallography Open Database"}, "ground_state": {"method": "r²SCAN+U", "program": "our DFT code", "energy_above_hull_meV_per_atom": 46, "magnetic_order_without_4f_moments": "antiferromagnetic"}, "notes_on_the_results": {"notes": ["By Löwdin's projections, Cu's d orbitals hold 9.22 electrons, and dxy + dx²−y² − (dxz + dyz)/2 − dz² is −0.68, with z along the axis of Vzz. These counts move charge from anions to cations, so they compare only between sites with like neighbours, and to about 0.03 electron. A positive imbalance makes Vzz more positive, but uneven p orbitals, which aren't counted, often outweigh it.", "Where the asymmetry is near 1, Vzz's sign and axis say little.", "The remaining notes are on the crystal's structure and ground state.", "The electrons with a U may settle in several states, and this is the lowest that a search found in this cell."]}, "run_times": {"this_property": ["Our DFT code, r²SCAN+U single point with electric field gradients (40 atoms, 5×5×5 k-mesh, spin-polarised): 18 s on 16 vCPUs (AMD EPYC).", "Our DFT code, r²SCAN+U single point (40 atoms, 5×5×5 k-mesh, spin-polarised): 22 s on 16 vCPUs (AMD EPYC).", "Together these used 11 vCPU-minutes."]}}